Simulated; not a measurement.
{"step": "SiHOH* → SiOH* + H*", "face": "Mo(111)", "about": "Part of a network of reactions for the thermal atomic layer deposition of Mo on itself. The slab was cut from the crystal at rev-vdW-DF2's lattice (a = 3.149 Å), and is 9.7 Å thick, with its lowest 50% of atoms held. In rev-vdW-DF2 its surface energy is 8% above that of the lowest face that was tried, (110). In rev-vdW-DF2's tests of this slab with Cl, CO and an adatom, a finer k-mesh than the energies' moved an energy of adsorption by up to 0.03 eV (1.5%), a wider cell (where the site was the same) by 0.010 eV (0.6%), and more held layers by 0.06 eV (3.7%), where the percentages are of those energies' mean size.", "method": "Plane-wave PAW DFT in our DFT code. rev-vdW-DF2 made the structures and vibrations, from starts that learned potentials proposed, and r²SCAN+rVV10, optB88-vdW and RPBE are single points on those structures. optB88-vdW is close kin to rev-vdW-DF2, so their agreement shows little, and RPBE has no dispersion, so it binds large fragments too weakly. A star marks what is adsorbed. Each fragment is alone in its cell on a clean face, where a film that grows is crowded and rough. Energies are electronic, with no zero-point energy unless they say so. The slab is Mo84, with its lowest 42 atoms held, in a cell of 1.20 nm² by 25 Å, with a dipole correction. Its k-mesh is 2×2 shifted for structures and 3×3 shifted for energies, which are extrapolated from a Gaussian smearing of 0.2 eV. Each energy had a search for lower electronic states. rev-vdW-DF2's also tested for a magnet, and the other methods have spin only where it found one. Wavenumbers are with the slab held still, so by the reduced mass the stretch of a bond to one of its atoms is too low, by up to about half where that atom is much the lighter. Reactants and products are each at their lowest found, and apart, from runs that aren't among those timed here. Atoms count as bonded within 1.22 times the sum of their covalent radii plus 0.1 Å, and hollows of different stacking aren't told apart.", "search": "The learned potential PET-MAD began 18 scans and 40 guesses with the bonds half made, and refined the lowest, which it also tried at 24 other places. Another learned potential climbed from 32 copies of the lowest tops. DFT tried 1 of the lowest paths, and a lower one may exist. Moves between sites and conformers are taken to be faster than the step. One calculator jumped between all these structures, which is the likely cause of any warning on its trajectory's energy.", "known_errors": ["Against 15 barriers of small molecules on Ru, Rh, Ir and NiAl, derived from measurements (three are those of functionals that match molecular beams, one of them RPBE), the mean absolute error was 0.41 eV (46% of the mean size) in rev-vdW-DF2, 0.50 (55%) in r²SCAN+rVV10, 0.35 (39%) in optB88-vdW and 0.16 (18%) in RPBE. On average rev-vdW-DF2 put the 7 from the gas 0.56 eV (77%) too low, the 5 splittings on the surface 0.29 eV (31%) too low and the 3 recombinations 0.28 eV (22%) too high. In rev-vdW-DF2, 29 differences between them of over 0.2 eV (0.87 on average) were 58% off, and 86% had the right sign. So rev-vdW-DF2 missed our pass mark (0.2 eV and 25%, with differences under 50% off and 85% right in sign). RPBE met it. Trends between faces are barely tested. No measured case had a halogen, a precursor or a large ligand, or was on Mo or a silicide.", "A random 162 steps were searched again on PET-MAD alone, about three times as hard and from another seed. In rev-vdW-DF2 its top was over 0.1 eV lower (about 14% of a typical barrier) in 24, and that much higher in 11. Only 10 of the lower ones were converged saddles that lead to the products, and those were at most 0.5 eV lower.", "As a test of the program alone, VASP made r²SCAN+rVV10 single points on the same structures for 1099 steps of smaller fragments without spin. Its barriers differed from our DFT code's by a mean 0.004 eV (0.6% of their mean size), and by at most 0.03."], "outcome": "The top is a saddle that was converged on DFT's forces, with a negative curvature along its mode. DFT relaxations from its two sides gave the structures before and after it. Those could stop at 0.05 eV/Å, so either may be a shelf and no true minimum.", "top_above_the_reactants_eV": {"rev-vdW-DF2": 0.12, "r²SCAN+rVV10": 0.11, "optB88-vdW": 0.15, "RPBE": 0.13, "range": "0.04 eV, 31% of their mean size (0.04 eV without RPBE)"}, "reaction_energy_eV": {"rev-vdW-DF2": -0.24, "r²SCAN+rVV10": -0.26, "optB88-vdW": -0.24, "RPBE": -0.26, "range": "0.02 eV, 8% of their mean size (0.02 eV without RPBE)", "signs": "agree"}, "rates": {"about": "By transition-state theory, at kT/h over the highest in free energy of the top and the two sides, with no tunnelling, diffusion or count of equivalent paths. Where two fragments meet, a constant is per site, and is to be multiplied by both coverages. The adsorbate's atoms vibrate harmonically on a rigid slab, with imaginary modes and those under 50 cm⁻¹ raised to that, which understates the entropy of what is loosely bound.", "°C": [200, 300, 400], "forward": {"rev-vdW-DF2_zero_point_change_to_the_top_eV": -0.04, "rev-vdW-DF2_prefactor_over_the_top_at_300_°C_per_s": "8.7e+12", "log10_rate_constant_per_s": {"rev-vdW-DF2": [12.0, 12.2, 12.3], "r²SCAN+rVV10": [12.2, 12.3, 12.5], "optB88-vdW": [11.8, 12.0, 12.2], "RPBE": [11.9, 12.1, 12.3], "range": [0.4, 0.3, 0.3], "range_without_RPBE": [0.4, 0.3, 0.3]}}, "backward": {"rev-vdW-DF2_zero_point_change_to_the_top_eV": 0.0, "rev-vdW-DF2_prefactor_over_the_top_at_300_°C_per_s": "4.1e+12", "log10_rate_constant_per_s": {"rev-vdW-DF2": [8.8, 9.5, 10.0], "r²SCAN+rVV10": [8.7, 9.4, 9.9], "optB88-vdW": [8.6, 9.3, 9.8], "RPBE": [8.5, 9.2, 9.7], "range": [0.3, 0.3, 0.3], "range_without_RPBE": [0.2, 0.2, 0.2]}}}, "in_rev-vdW-DF2": {"apart": {"SiHOH*": "O to 1 Mo; Si to 7 Mo; H to 1 Mo", "H*": "H to 2 Mo", "SiOH*": "O to 1 Mo; Si to 7 Mo"}, "along_the_path": {"before": {"eV_against_the_top_on_the_structures_mesh": -0.12, "parting_Si3–H4_Å": 1.66, "bonded": "O to 1 Mo; Si to 7 Mo; H to 1 Mo"}, "top": {"eV_against_the_top_on_the_structures_mesh": 0.0, "parting_Si3–H4_Å": 1.8, "bonded": "O to 1 Mo; Si to 7 Mo; H to 1 Mo"}, "after": {"eV_against_the_top_on_the_structures_mesh": -0.31, "parting_Si3–H4_Å": 3.65, "bonded": "O to 1 Mo; Si to 7 Mo; H to 2 Mo"}}, "at_the_top": {"bonds_to_the_slab_Å": {"O1–Mo(s)": [2.25], "Si3–Mo(s)": [2.51, 2.6, 2.66, 2.83, 2.92, 3.04, 3.1], "H4–Mo(s)": [1.86]}, "own_bonds_Å": {"O1–H2": 0.98, "O1–Si3": 1.81, "Si3–H4": 1.8}, "bader_charge_e": -0.72, "bader_charges_e": {"O1": -1.35, "H2": 0.56, "Si3": 0.57, "H4": -0.5}, "work_function_eV": {"clean": 4.27, "with_it": 4.2}, "d_band_centre_of_the_bonded_atoms_when_clean_eV": -0.17, "largest_move_of_a_slab_atom_Å": 0.19, "wavenumbers_cm-1": "437i 154 168 220 256 272 538 560 833 872 1485 3590", "structure_Å": "O1 0.00 0.00 1.95; H2 -0.71 0.50 2.39; Si3 0.97 1.09 0.89; H4 2.20 -0.15 1.30; Mo(s) -0.78 -0.98 0.09; Mo(s) 0.93 0.97 -1.62; Mo(s) 1.76 -1.46 -0.68; Mo(s) 2.63 2.93 -0.67; Mo(s) -1.59 1.47 -0.70; Mo(s) 3.43 0.49 0.06; Mo(s) 0.09 3.38 0.03"}}, "run_times": ["a search for a fragment's poses with the learned potential PET-MAD (88 atoms): 216 s on 16 vCPUs (AMD EPYC).", "a search for a step's saddles with the learned potential PET-MAD (88 atoms): 574 s on 16 vCPUs (Intel Xeon).", "rev-vdW-DF2 search for a saddle and its ends in our DFT code, with the learned potential PET-MAD choosing the steps (88 atoms): 1,420 s on 16 vCPUs (Intel Xeon).", "rev-vdW-DF2 relaxation of a slab in our DFT code (84 atoms): 71 s on 16 vCPUs (Intel Xeon).", "rev-vdW-DF2 single point on a slab in our DFT code, with a search for lower electronic states, 3 runs (84 to 88 atoms): 55 to 929 s each on 16 vCPUs (AMD EPYC, Intel Xeon).", "r²SCAN+rVV10 single point on a slab in our DFT code, with a search for lower electronic states, 2 runs (84 to 88 atoms): 183 to 563 s each on 16 vCPUs (AMD EPYC).", "optB88-vdW single point on a slab in our DFT code, with a search for lower electronic states, 2 runs (84 to 88 atoms): 81 to 218 s each on 16 vCPUs (Intel Xeon).", "RPBE single point on a slab in our DFT code, with a search for lower electronic states, 2 runs (84 to 88 atoms): 143 to 168 s each on 16 vCPUs (Intel Xeon).", "searches for saddles and their ends with a learned potential, and not DFT (88 atoms): 28 s on one shared H100.", "rev-vdW-DF2 force constants of an adsorbate by finite differences in our DFT code (88 atoms): 488 s on 16 vCPUs (AMD EPYC)."]}